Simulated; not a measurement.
{"formula": "Y2MgPt4Al3", "space_group": "P-4m2", "property": "plasma frequency and Fermi velocity", "method": {"name": "r²SCAN", "program": "The DFT code and BoltzTraP2 26.3.1", "known_error": "In our tests on 28 metals, its plasma frequencies missed the measured ones by 13% in the median and were mostly too high, most of all in the magnets Fe and FeSn, at 1.7 and 2.6 times the measured."}, "notes": ["BoltzTraP2 interpolated the bands from 276 irreducible k-points. The sums over the Fermi surface are at 300 K, without spin–orbit coupling. The plasma frequency is Drude's, unscreened. All electrons are taken to have one mean free path λ, which isn't calculated. Correlations that make electrons heavier are left out."], "values": {"plasma_frequency_eV": 4.34, "rms_fermi_velocity_1e5_m_per_s": 5.41, "resistivity_times_mean_free_path_1e-16_ohm_m2": 14.6, "lowest_plasma_frequency_eV": 3.54, "highest_plasma_frequency_eV": 4.69, "resistivity_times_mean_free_path_along_best_axis_1e-16_ohm_m2": 12.1, "resistivity_times_mean_free_path_along_worst_axis_1e-16_ohm_m2": 24.8}, "structure": {"cell": {"a": 4.111, "c": 10.967}, "sites": [["Y", "2g", 0, 0.5, 0.2541], ["Mg", "1a", 0, 0, 0], ["Pt", "1c", 0.5, 0.5, 0.5], ["Pt", "1d", 0, 0, 0.5], ["Pt", "2g", 0, 0.5, 0.8526], ["Al", "1b", 0.5, 0.5, 0], ["Al", "2g", 0, 0.5, 0.6282]], "relaxed_in": "r²SCAN", "starting_structure": "a calculated one from the Alexandria database"}, "ground_state": {"method": "r²SCAN", "program": "dft", "energy_above_hull_meV_per_atom": 45, "magnetic_order": "none"}, "notes_on_the_results": {"notes": ["The plasma frequency is 4.69 eV in the ab plane and 3.54 along c, with a root mean square of 4.34. On their own k-mesh, these sums have 0.46 states per eV and atom at the Fermi level.", "The resistivity times λ is 12.1 × 10⁻¹⁶ Ω m² in the ab plane and 24.8 along c, with a harmonic mean of 14.6."]}, "run_times": {"this_property": ["r²SCAN single point with band energies (10 atoms, 256 k-points, bands at 50 k-points): 18 s on 4 vCPUs (AMD EPYC).", "r²SCAN single point with band energies, 4 runs (10 atoms, 256 k-points): from 9 s (bands at 126 k-points) to 24 s (bands at 320 k-points) on 16 vCPUs (AMD EPYC), summing to 61 s.", "BoltzTraP2, band interpolation and Boltzmann transport, 3 runs (10 atoms, 9 bands): from 4 s (50 irreducible k-points) to 6 s (126 irreducible k-points) on 4 vCPUs (AMD EPYC), summing to 15 s.", "Together these used 18 vCPU-minutes."]}}